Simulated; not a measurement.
{"step": "B2* → 2 B*", "face": "Rh(111)", "about": "Part of a survey of atoms and small clusters of C, B, Si and P, some with N or O, which a precursor or co-reactant might leave in the thermal atomic layer deposition of Rh on itself. The slab was cut from the crystal at rev-vdW-DF2's lattice (a = 3.811 Å), and is 6.6 Å thick, with its lowest 50% of atoms held. In rev-vdW-DF2's tests of this slab with Cl, CO and an adatom, a finer k-mesh than the energies' moved an energy of adsorption by up to 0.01 eV (0.6%), a wider cell (where the site was the same) by 0.04 eV (2.1%), and more held layers by 0.06 eV (3.0%), where the percentages are of those energies' mean size. The clean slab has no moment in rev-vdW-DF2, but r²SCAN+rVV10 has a magnetic state that is 3 meV an atom lower, which isn't used.", "method": "Plane-wave PAW DFT in our DFT code. rev-vdW-DF2 made the structures and vibrations, from starts that learned potentials proposed, and r²SCAN+rVV10, optB88-vdW and RPBE are single points on those structures. optB88-vdW is close kin to rev-vdW-DF2, so their agreement shows little, and RPBE has no dispersion, so it binds large fragments too weakly. A star marks what is adsorbed. Each fragment is alone in its cell on a clean face, where a film that grows is crowded and rough. Energies are electronic, with no zero-point energy unless they say so. The slab is Rh64, with its lowest 32 atoms held, in a cell of 1.01 nm² by 20 Å, with a dipole correction. Its k-mesh is 2×2 shifted for structures and 3×3 shifted for energies, which are extrapolated from a Gaussian smearing of 0.2 eV. Each energy had a search for lower electronic states. rev-vdW-DF2's also tested for a magnet, and the other methods have spin only where it found one. Wavenumbers are with the slab held still, so by the reduced mass the stretch of a bond to one of its atoms is too low, by up to about half where that atom is much the lighter. Reactants and products are each at their lowest found, and apart, from runs that aren't among those timed here. Atoms count as bonded within 1.22 times the sum of their covalent radii plus 0.1 Å, and hollows of different stacking aren't told apart.", "search": "The learned potential PET-MAD began 18 scans and 40 guesses with the bonds half made, and refined the lowest, which it also tried at 24 other places. Another learned potential climbed from 32 copies of the lowest tops. DFT tried 2 of the lowest paths, and a lower one may exist. Moves between sites and conformers are taken to be faster than the step. One calculator jumped between all these structures, which is the likely cause of any warning on its trajectory's energy.", "known_errors": ["Against 15 barriers of small molecules on Ru, Rh, Ir and NiAl, derived from measurements (three are those of functionals that match molecular beams, one of them RPBE), the mean absolute error was 0.41 eV (46% of the mean size) in rev-vdW-DF2, 0.50 (55%) in r²SCAN+rVV10, 0.35 (39%) in optB88-vdW and 0.16 (18%) in RPBE. On average rev-vdW-DF2 put the 7 from the gas 0.56 eV (77%) too low, the 5 splittings on the surface 0.29 eV (31%) too low and the 3 recombinations 0.28 eV (22%) too high. In rev-vdW-DF2, 29 differences between them of over 0.2 eV (0.87 on average) were 58% off, and 86% had the right sign. So rev-vdW-DF2 missed our pass mark (0.2 eV and 25%, with differences under 50% off and 85% right in sign). RPBE met it. Trends between faces are barely tested. No measured case had a halogen, a precursor or a large ligand, or was on Mo or a silicide.", "No measured case had B, Si, P, a bare cluster or a C–C scission, and the error in an energy of formation grows with each atom.", "A random 162 steps were searched again on PET-MAD alone, about three times as hard and from another seed. In rev-vdW-DF2 its top was over 0.1 eV lower (about 14% of a typical barrier) in 24, and that much higher in 11. Only 10 of the lower ones were converged saddles that lead to the products, and those were at most 0.5 eV lower.", "As a test of the program alone, VASP made r²SCAN+rVV10 single points on the same structures for 1099 steps of smaller fragments without spin. Its barriers differed from our DFT code's by a mean 0.004 eV (0.6% of their mean size), and by at most 0.03."], "outcome": "The top is a saddle that was converged on DFT's forces, with a negative curvature along its mode. DFT relaxations from its two sides gave the structures before and after it. Those could stop at 0.05 eV/Å, so either may be a shelf and no true minimum.", "top_above_the_reactants_eV": {"rev-vdW-DF2": 0.59, "r²SCAN+rVV10": 0.61, "optB88-vdW": 0.59, "RPBE": 0.63, "range": "0.04 eV, 7% of their mean size (0.02 eV without RPBE)"}, "reaction_energy_eV": {"rev-vdW-DF2": -0.07, "r²SCAN+rVV10": -0.13, "optB88-vdW": -0.09, "RPBE": 0.02, "range": "0.15 eV, of values near zero (0.06 eV without RPBE)", "signs": "too near zero to tell"}, "rates": {"about": "By transition-state theory, at kT/h over the highest in free energy of the top and the two sides, with no tunnelling, diffusion or count of equivalent paths. Where two fragments meet, a constant is per site, and is to be multiplied by both coverages. The adsorbate's atoms vibrate harmonically on a rigid slab, with imaginary modes and those under 50 cm⁻¹ raised to that, which understates the entropy of what is loosely bound.", "°C": [200, 300, 400], "forward": {"rev-vdW-DF2_zero_point_change_to_the_top_eV": -0.03, "rev-vdW-DF2_prefactor_over_the_top_at_300_°C_per_s": "6.9e+12", "log10_rate_constant_per_s": {"rev-vdW-DF2": [6.8, 7.9, 8.7], "r²SCAN+rVV10": [6.7, 7.8, 8.6], "optB88-vdW": [6.8, 7.9, 8.7], "RPBE": [6.5, 7.6, 8.4], "range": [0.3, 0.3, 0.3], "range_without_RPBE": [0.1, 0.1, 0.1]}}, "backward": {"rev-vdW-DF2_zero_point_change_to_the_top_eV": -0.02, "rev-vdW-DF2_prefactor_over_the_top_at_300_°C_per_s": "7.9e+12", "log10_rate_constant_per_s": {"rev-vdW-DF2": [6.1, 7.3, 8.1], "r²SCAN+rVV10": [5.3, 6.7, 7.6], "optB88-vdW": [5.9, 7.2, 8.1], "RPBE": [6.7, 7.8, 8.6], "range": [1.4, 1.1, 1.0], "range_without_RPBE": [0.8, 0.6, 0.5]}}}, "in_rev-vdW-DF2": {"apart": {"B2*": "B to 3 Rh (×2)", "B*": "B to 3 Rh"}, "along_the_path": {"before": {"eV_against_the_top_on_the_structures_mesh": -0.58, "parting_B1–B2_Å": 1.7, "bonded": "B to 3 Rh (×2)"}, "top": {"eV_against_the_top_on_the_structures_mesh": 0.0, "parting_B1–B2_Å": 2.1, "bonded": "B to 3 Rh (×2)"}, "after": {"eV_against_the_top_on_the_structures_mesh": -0.52, "parting_B1–B2_Å": 2.94, "bonded": "B to 3 Rh (×2)"}}, "at_the_top": {"bonds_to_the_slab_Å": {"B1–Rh(s)": [1.97, 2.0, 2.01], "B2–Rh(s)": [1.91, 1.93, 2.49]}, "own_bonds_Å": {"B1–B2": 2.1}, "bader_charge_e": 0.64, "bader_charges_e": {"B1": 0.28, "B2": 0.36}, "work_function_eV": {"clean": 5.43, "with_it": 5.47}, "d_band_centre_of_the_bonded_atoms_when_clean_eV": -1.77, "largest_move_of_a_slab_atom_Å": 0.16, "wavenumbers_cm-1": "301i 378 468 536 578 598", "structure_Å": "B1 0.00 0.00 1.21; B2 2.08 0.30 1.26; Rh(s) -1.45 -0.83 0.10; Rh(s) 1.31 -0.96 0.04; Rh(s) -0.02 1.62 0.10; Rh(s) 3.99 -0.78 0.09; Rh(s) 2.70 1.66 0.07"}}, "run_times": ["a search for a fragment's poses with the learned potential PET-MAD (66 atoms): 75 s on 16 vCPUs (AMD EPYC).", "a search for a step's saddles with the learned potential PET-MAD (66 atoms): 386 s on 16 vCPUs (Intel Xeon).", "rev-vdW-DF2 search for a saddle and its ends in our DFT code, with the learned potential PET-MAD choosing the steps (66 atoms): 371 s on 16 vCPUs (AMD EPYC).", "rev-vdW-DF2 relaxation of a slab in our DFT code (64 atoms): 27 s on 16 vCPUs (AMD EPYC).", "rev-vdW-DF2 single point on a slab in our DFT code, with a search for lower electronic states, 3 runs (64 to 66 atoms): 15 to 267 s each on 16 vCPUs (AMD EPYC).", "r²SCAN+rVV10 single point on a slab in our DFT code, with a search for lower electronic states, 2 runs (64 to 66 atoms): 100 to 103 s each on 16 vCPUs (AMD EPYC).", "optB88-vdW single point on a slab in our DFT code, with a search for lower electronic states, 2 runs (64 to 66 atoms): 34 to 40 s each on 16 vCPUs (AMD EPYC).", "RPBE single point on a slab in our DFT code, with a search for lower electronic states, 2 runs (64 to 66 atoms): 28 to 86 s each on 16 vCPUs (AMD EPYC, Intel Xeon).", "searches for saddles and their ends with a learned potential, and not DFT (66 atoms): 14 s on one shared H100.", "rev-vdW-DF2 force constants of an adsorbate by finite differences in our DFT code (66 atoms): 348 s on 16 vCPUs (Intel Xeon)."]}